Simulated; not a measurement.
{"formula": "ZnSiN2", "space_group": "I-42d", "property": "spin–orbit splittings at the band edges", "method": {"name": "r²SCAN with spin–orbit coupling", "program": "dft", "known_error": "In our tests on 11 semiconductors with no atom heavier than tellurium, r²SCAN's split-off energies were typically 5% under the measured ones (in Carrier and Wei, arXiv:cond-mat/0403409), while its gaps are usually too narrow, and its spin splittings have had only one test against measurement (Sakano et al., arXiv:1205.3005)."}, "notes": ["The bands, and so the gap, were made self-consistent with spin–orbit coupling, with no atom moved.", "Coordinates of k are in the reciprocal axes of the conventional cell.", "The remaining notes are on the crystal's structure and ground state.", "The gap in r²SCAN is typically 20 to 30% too narrow, by our tests."], "structure": {"cell": {"a": 4.441, "c": 8.299}, "sites": [["Zn", "4a", 0, 0, 0], ["Si", "4b", 0, 0, 0.5], ["N", "8d", 0.3062, 0.25, 0.125]], "relaxed_in": "r²SCAN", "starting_structure": "a calculated one from the Alexandria database"}, "values": {"r²SCAN_gap_without_the_coupling_eV": 3.76, "r²SCAN_gap_with_the_coupling_eV": 3.75, "valence_top_at": "near k = (0.63, 0, 0)", "conduction_bottom_at": "Γ", "valence_spin_splitting_meV": 7, "conduction_spin_splitting_meV": 0, "conduction_spin_splitting_coefficient_α_eV_Å": "under 0.05"}, "ground_state": {"method": "r²SCAN", "program": "dft", "energy_above_hull_meV_per_atom": 7, "magnetic_order": "none"}, "notes_on_the_results": {"notes": ["Without the coupling, neither edge is a threefold level that lies clear of the other bands, so no split-off energy is given.", "Spins at the valence edge: the band's two branches lie 6.6 meV apart. The edge is a valley away from the k-points at which time reversal makes them meet, so it has no linear coefficient.", "Spins at the conduction edge: the band's two branches lie within 1 meV of each other. Near Γ they have no splitting that is linear in k, or one with a coefficient under 0.05 eV Å.", "The remaining notes are on the crystal's structure and ground state.", "The crystal lies 7 meV per atom above another structure of this formula, one from the Materials Project in space group Pna2_1."]}, "run_times": {"this_property": ["r²SCAN+SOC single point with band energies (8 atoms, 5×5×5 k-mesh, with a search for the band edges over many further k-points): 7 s on 16 vCPUs (AMD EPYC)."]}}